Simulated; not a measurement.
{"formula": "PrTeCl", "space_group": "P4/nmm", "property": "electronic permittivity and Born charges", "method": {"name": "HSE06 perturbation theory, with the ions held, on the structure from r²SCAN+rVV10", "program": "our DFT code", "known_error": "In our tests of HSE06 on 19 crystals without moments, the electronic permittivity was typically 2% from the measured one, and at worst 35% too low, but no tested crystal had 4f in the core."}, "notes": ["The indices and the reflectance, at normal incidence, hold well below the gap and above the vibrations, and the polarisability is by Clausius and Mossotti's relation. A single permittivity is a mean over directions, and the single index and the reflectance follow from the mean electronic permittivity. The principal indices are listed lowest first, and the birefringence is their spread.", "Tensors have x along a and y in the plane of a and b, and a Born tensor is that of the atom at its site's listed position, with a row for each direction of the field.", "The structure's stability wasn't tested in HSE06.", "The values leave out spin–orbit coupling.", "The remaining notes are on the crystal's structure and ground state.", "Pr is calculated as trivalent, with its 4f electrons held in the core, so their moment and levels are left out. Its PAW file is pslibrary's, regenerated with an added f projector that was set by agreement with VASP.", "With spin–orbit coupling a gap in r²SCAN+rVV10 is usually too narrow, so it needn't be nearer the real one than the gap without.", "The ground state's values with spin–orbit coupling are our DFT code's without it, plus the changes that VASP finds in r²SCAN, since our DFT code can't add it with our PAW files that hold 4f electrons in the core."], "caution": "Some of these results are doubtful; see the notes after them.", "values": {"electronic_permittivity": 7.68, "refractive_index": 2.77, "principal_refractive_indices": [2.586, 2.861, 2.861], "birefringence": 0.275, "reflectance_below_the_gap": 0.221, "electronic_polarisability_Å3_per_formula_unit": 13.6, "electronic_permittivity_tensor": [[8.18, 0, 0], [0, 8.18, 0], [0, 0, 6.69]], "born_charges_e": [{"site": "Pr", "mean": 4.07, "tensor": [[4.18, 0, 0], [0, 4.18, 0], [0, 0, 3.87]]}, {"site": "Te", "mean": -2.38, "tensor": [[-2.83, 0, 0], [0, -2.83, 0], [0, 0, -1.47]]}, {"site": "Cl", "mean": -1.7, "tensor": [[-1.34, 0, 0], [0, -1.34, 0], [0, 0, -2.4]]}]}, "structure": {"origin_choice": 2, "cell": {"a": 4.484, "c": 8.239}, "sites": [["Pr", "2c", 0.25, 0.25, 0.2397], ["Te", "2c", 0.25, 0.25, 0.6363], ["Cl", "2a", 0.75, 0.25, 0]], "relaxed_in": "r²SCAN+rVV10", "starting_structure": "a calculated one from the Materials Project"}, "ground_state": {"method": "r²SCAN+rVV10", "program": "our DFT code", "energy_above_hull_meV_per_atom": 0, "magnetic_order_without_4f_moments": "none"}, "notes_on_the_results": {"notes": ["Where the gap without exact exchange is narrow or closed, as it is here, HSE06's electronic permittivity can be far off.", "The remaining notes are on the crystal's structure and ground state.", "The ground state's band edges weren't searched for again with spin–orbit coupling, so its gap with that may be too wide.", "At its size, the gap in r²SCAN+rVV10 is typically 20 to 40% too narrow, by our tests, and can be under half the real one."]}, "run_times": {"this_property": ["Our DFT code, HSE06 single point (6 atoms, 75 k-points): 27 s on 16 vCPUs (AMD EPYC).", "Our DFT code, HSE06 DFPT permittivity and Born charges with their ground state (6 atoms, 75 k-points, 600-point k-mesh for the field's response in a reduced basis, 1,568-point k-mesh for the sum of the electric susceptibility, 18-point k-mesh for the exact exchange in that response): 6.7 min on 32 vCPUs (AMD EPYC).", "Together these used 3.7 vCPU-hours."]}}